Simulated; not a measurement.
{"formula": "InIr2Te3", "space_group": "P-3m1", "property": "plasma frequency and Fermi velocity", "method": {"name": "r²SCAN+rVV10", "program": "The DFT code and BoltzTraP2 26.3.1", "known_error": "In our tests on 28 metals, its plasma frequencies missed the measured ones by 13% in the median and were mostly too high, most of all in the magnets Fe and FeSn, at 1.7 and 2.6 times the measured."}, "notes": ["BoltzTraP2 interpolated the bands from 1539 irreducible k-points. The sums over the Fermi surface are at 300 K, without spin–orbit coupling. The plasma frequency is Drude's, unscreened. All electrons are taken to have one mean free path λ, which isn't calculated. Correlations that make electrons heavier are left out."], "values": {"plasma_frequency_eV": 3.17, "rms_fermi_velocity_1e5_m_per_s": 3.96, "resistivity_times_mean_free_path_1e-16_ohm_m2": 21.1, "lowest_plasma_frequency_eV": 2.54, "highest_plasma_frequency_eV": 3.45, "resistivity_times_mean_free_path_along_best_axis_1e-16_ohm_m2": 18.5, "resistivity_times_mean_free_path_along_worst_axis_1e-16_ohm_m2": 29.1}, "structure": {"cell": {"a": 7.739, "c": 5.512}, "sites": [["In", "2d", "1/3", "2/3", 0.2866], ["Ir", "1a", 0, 0, 0], ["Ir", "3e", 0.5, 0, 0], ["Te", "6i", 0.1706, 0.8294, 0.7465]], "relaxed_in": "r²SCAN+rVV10", "starting_structure": "a calculated one from the Alexandria database"}, "ground_state": {"method": "r²SCAN+rVV10", "program": "dft", "energy_above_hull_meV_per_atom": 112, "magnetic_order": "none"}, "notes_on_the_results": {"notes": ["The plasma frequency is 3.45 eV in the ab plane and 2.54 along c, with a root mean square of 3.17. On their own k-mesh, these sums have 0.59 states per eV and atom at the Fermi level.", "The resistivity times λ is 18.5 × 10⁻¹⁶ Ω m² in the ab plane and 29.1 along c, with a harmonic mean of 21.1."]}, "run_times": {"this_property": ["r²SCAN+rVV10 single point with band energies, 10 runs (12 atoms, 175 k-points): from 11 s (bands at 37 k-points) to 77 s (bands at 769 k-points) on 16 vCPUs, summing to 5.3 min.", "BoltzTraP2, band interpolation and Boltzmann transport, 5 runs (12 atoms, 6 bands): from 3 s (37 irreducible k-points) to 13 s (1,539 irreducible k-points) on 4 vCPUs (AMD EPYC), summing to 27 s.", "Together these used 87 vCPU-minutes."]}}